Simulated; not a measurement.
{"material": "amorphous In₅₅Ga₃₇W₈ oxide", "family": "amorphous oxide semiconductors", "design": {"base": "In", "second": "W", "second_percent": 8, "third": "Ga", "third_percent": 37, "fourth": null, "fourth_percent": 0}, "nominal_atomic_percent": {"Ga": 14.12, "In": 20.99, "O": 61.83, "W": 3.05}, "method": "One cell of this glass, which learned potentials quenched from the melt and DFT then relaxed. One cell's values scatter about the glass's. Springs kept the hot anions from pairing. So fast a quench leaves more disorder than a real glass has, and the composition may really crystallise or unmix. VASP then calculated the cells in r²SCAN+rVV10 at one k-point, without spin. A cell counts as relaxed if no force is over 0.15 eV/Å. A learned potential proposes how the ions follow a strain or a field, and directions in which it slides are pinned. That can leave one cell's modulus a fifth too high. The moduli are Voigt's averages, an upper bound. Neighbours are counted within 1.32 times the cation's usual distance to its three nearest anions, and their means are over the cations. The mean bond length averages each kind of bond's median. The formation energy is from the elements' crystals and molecules, whose runs had their own cutoff and k-meshes, with no correction. The electrons' responses are plain r²SCAN's. ε∞ is from our DFT code, by perturbation theory on a 3×3×3 mesh, with the cells as VASP had relaxed them. The ions' part of κ is VASP's, with Born charges from a finite field at one k-point. The spectrum is VASP's, of independent electrons on a 3×3×3 mesh, with the empty bands raised by HSE06's shift. Tauc's line is fitted where α is 30,000 to 200,000 per cm, and no gap is given where it ends well below the cells' lowest transitions. The index is at 633 nm, from our DFT code's ε∞, with that spectrum's dispersion.", "check_against_measurements": {"summary": "Against measurements on dense films and bulk glasses of oxides and oxynitrides, this method's mean error, and its root-mean-square error in a change, were: density 1% low and 5% (45 cases); Young's modulus 18% low and 21% (29 cases); index 1% high and 3% (34 cases); dielectric constant κ 3% low and 37% (76 cases); Tauc gap 13% low and 23% (31 cases, and 1 with no value). Over amorphous materials of all sorts, they were 1% high and 2% for 50 bond lengths, and 1% high and 13% for 53 coordination numbers. No formation energy or thermal conductivity was compared. Those cases had ε∞ from VASP's finite field at one k-point, so the index and κ with our DFT code's ε∞ haven't been compared with measurements.", "properties": {"density": {"bar": "met", "least_change_taken_as_resolved": "12%"}, "Young's modulus": {"bar": "missed, with an error in a change of 21% (23% among films), against a bar of 11% and 64% for predicting no change", "least_change_taken_as_resolved": "26%"}, "refractive index": {"bar": "missed, with an error in a change of 4.1% among films, against a bar of 3.5% and 19% for predicting no change", "least_change_taken_as_resolved": "7%"}, "dielectric constant κ": {"bar": "missed, with an error in a change of 37% (45% among films), against a bar of 15% and 90% for predicting no change", "least_change_taken_as_resolved": "57%"}, "mean bond length": {"bar": "missed, with an error in a change of 2.7% among films, against a bar of 2% and 22% for predicting no change", "least_change_taken_as_resolved": "4%"}, "mean coordination number": {"bar": "missed, with an error in a change of 13% (15% among films), against a bar of 10% and 69% for predicting no change", "least_change_taken_as_resolved": "17%"}}}, "atoms_in_the_cell": {"Ga": 14, "In": 22, "O": 63, "W": 3}, "density_g_per_cm3": 6.246, "youngs_modulus_gpa": 101.484, "mean_coordination": 5.205, "mean_bond_length_angstrom": 2.044, "formation_energy_ev_per_atom": -1.897, "static_dielectric_constant": 13.484, "refractive_index": 2.068, "tauc_gap_ev": 2.937, "bulk_modulus_gpa": 99.114, "shear_modulus_gpa": 38.17, "electronic_dielectric_constant": 4.079, "hse06_gap_between_levels_at_gamma_ev": 2.777, "failures": [], "structure_from_the_learned_potential": {"cubic_cell_side_angstrom": 11.069, "positions_angstrom": {"Ga": [[1.079, 1.977, 3.84], [2.196, 3.166, 1.353], [7.458, 5.816, 8.715], [3.48, 9.062, 10.023], [5.325, 3.505, 8.289], [2.855, 2.268, 6.841], [4.706, 6.504, 10.036], [7.009, 3.889, 3.18], [4.375, 10.856, 4.426], [4.343, 1.005, 1.5], [9.693, 4.459, 10.354], [4.163, 2.471, 4.012], [5.302, 3.839, 0.132], [1.744, 4.687, 4.288]], "In": [[10.13, 4.786, 2.743], [7.359, 2.675, 6.278], [5.601, 8.034, 4.829], [7.664, 10.134, 5.692], [9.086, 0.259, 8.248], [1.234, 10.158, 2.322], [4.358, 5.671, 2.311], [5.196, 0.006, 7.743], [0.217, 9.323, 6.173], [1.123, 6.446, 1.104], [7.442, 6.542, 1.152], [9.387, 8.024, 3.988], [2.807, 7.089, 7.173], [7.253, 10.171, 2.029], [4.002, 8.934, 2.015], [4.65, 5.026, 5.59], [10.528, 1.125, 0.534], [7.005, 9.089, 9.66], [1.798, 0.984, 9.457], [10.808, 2.772, 6.648], [9.245, 1.069, 3.7], [1.971, 7.757, 4.158]], "O": [[8.107, 5.428, 10.472], [7.244, 10.252, 7.828], [5.028, 9.877, 9.438], [3.278, 10.671, 1.063], [9.187, 9.171, 9.789], [10.736, 4.963, 0.702], [6.651, 3.186, 1.479], [5.507, 5.674, 0.572], [5.326, 10.042, 5.814], [7.901, 0.501, 10.048], [4.89, 6.867, 6.389], [6.407, 2.764, 10.082], [10.359, 7.321, 5.853], [8.52, 0.922, 1.619], [7.602, 1.053, 4.987], [1.269, 2.203, 7.824], [2.923, 9.959, 3.706], [8.647, 10.022, 3.552], [9.101, 6.628, 2.477], [0.264, 9.039, 8.234], [1.697, 3.138, 5.344], [2.506, 5.954, 5.411], [0.884, 6.352, 7.813], [5.115, 1.092, 3.217], [6.772, 4.516, 7.577], [2.686, 1.929, 2.823], [3.717, 1.337, 5.424], [10.976, 10.082, 0.678], [5.97, 1.919, 7.579], [10.267, 4.678, 5.931], [3.494, 1.104, 8.256], [8.758, 3.414, 3.5], [4.068, 7.31, 3.501], [1.911, 9.976, 9.92], [4.179, 7.899, 0.253], [1.266, 2.154, 0.091], [0.204, 9.059, 3.993], [0.812, 3.583, 2.865], [7.617, 8.1, 5.161], [3.924, 3.785, 7.06], [3.366, 7.392, 9.074], [9.13, 2.723, 10.987], [10.133, 4.597, 8.588], [6.449, 5.656, 2.989], [3.998, 2.671, 0.732], [9.62, 10.42, 6.443], [0.381, 7.618, 10.603], [2.671, 5.016, 1.184], [7.167, 8.582, 0.69], [5.636, 9.526, 3.206], [10.746, 0.33, 9.563], [9.004, 2.187, 7.448], [10.813, 1.467, 5.011], [0.765, 6.062, 3.356], [6.3, 7.127, 9.276], [8.824, 6.758, 7.928], [3.685, 4.274, 3.781], [5.989, 3.494, 4.748], [0.111, 0.876, 2.566], [1.936, 8.151, 1.991], [2.17, 8.689, 6.055], [4.611, 4.615, 9.601], [6.103, 0.556, 0.816]], "W": [[7.443, 1.762, 0.151], [10.333, 5.989, 7.211], [10.989, 9.23, 9.98]]}}, "structure_relaxed_by_dft": {"cubic_cell_side_angstrom": 11.04, "positions_angstrom": {"Ga": [[1.088, 1.957, 3.86], [2.165, 3.165, 1.364], [7.448, 5.809, 8.665], [3.472, 9.06, 10.039], [5.325, 3.48, 8.262], [2.843, 2.257, 6.838], [4.692, 6.489, 10.006], [6.985, 3.878, 3.173], [4.374, 10.816, 4.426], [4.302, 1.005, 1.506], [9.685, 4.431, 10.296], [4.18, 2.468, 4.027], [5.268, 3.827, 0.116], [1.735, 4.684, 4.29]], "In": [[10.102, 4.769, 2.753], [7.35, 2.681, 6.243], [5.613, 7.986, 4.822], [7.634, 10.102, 5.677], [9.053, 0.257, 8.226], [1.221, 10.132, 2.297], [4.353, 5.669, 2.294], [5.188, 0.001, 7.732], [0.245, 9.373, 6.137], [1.113, 6.431, 1.096], [7.441, 6.52, 1.126], [9.377, 8.012, 3.971], [2.803, 7.108, 7.161], [7.228, 10.156, 2.024], [3.995, 8.909, 2.026], [4.632, 5.025, 5.581], [10.473, 1.107, 0.534], [6.984, 9.074, 9.646], [1.799, 0.987, 9.458], [10.774, 2.799, 6.67], [9.235, 1.056, 3.718], [1.962, 7.748, 4.153]], "O": [[8.096, 5.402, 10.425], [7.22, 10.214, 7.809], [5.02, 9.869, 9.445], [3.265, 10.624, 1.023], [9.146, 9.13, 9.754], [10.705, 4.935, 0.702], [6.626, 3.181, 1.464], [5.518, 5.652, 0.564], [5.321, 9.992, 5.813], [7.869, 0.474, 10.029], [4.883, 6.859, 6.397], [6.375, 2.752, 10.03], [10.384, 7.333, 5.826], [8.48, 0.943, 1.636], [7.568, 1.049, 4.969], [1.257, 2.174, 7.821], [2.912, 9.947, 3.68], [8.625, 9.995, 3.541], [9.081, 6.608, 2.46], [0.25, 9.002, 8.187], [1.701, 3.132, 5.35], [2.495, 5.961, 5.412], [0.91, 6.337, 7.809], [5.122, 1.081, 3.208], [6.757, 4.514, 7.514], [2.694, 1.908, 2.822], [3.699, 1.315, 5.42], [10.913, 10.038, 0.68], [5.971, 1.898, 7.536], [10.269, 4.687, 5.873], [3.5, 1.101, 8.263], [8.735, 3.394, 3.511], [4.06, 7.29, 3.509], [1.883, 9.947, 9.897], [4.177, 7.859, 0.279], [1.23, 2.152, 0.102], [0.209, 9.059, 3.968], [0.809, 3.565, 2.873], [7.621, 8.053, 5.159], [3.916, 3.773, 7.036], [3.353, 7.402, 9.061], [9.095, 2.702, 10.925], [10.136, 4.554, 8.522], [6.431, 5.656, 3.001], [3.961, 2.662, 0.715], [9.583, 10.393, 6.422], [0.364, 7.581, 10.566], [2.662, 5.013, 1.18], [7.154, 8.557, 0.699], [5.632, 9.493, 3.211], [10.714, 0.315, 9.536], [8.967, 2.186, 7.437], [10.797, 1.443, 5.049], [0.75, 6.058, 3.351], [6.289, 7.117, 9.238], [8.838, 6.758, 7.913], [3.664, 4.275, 3.762], [5.946, 3.467, 4.722], [0.102, 0.876, 2.569], [1.931, 8.127, 1.977], [2.193, 8.718, 6.04], [4.581, 4.607, 9.557], [6.068, 0.552, 0.806]], "W": [[7.407, 1.757, 0.148], [10.338, 6.002, 7.168], [10.949, 9.197, 9.94]]}}, "run_times": ["r²SCAN response to a field in our DFT code, 4 runs (97 to 102 atoms): 29 to 36 s each on one H100."]}